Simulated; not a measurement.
{"formula": "Ti12CoAl3", "space_group": "P4/mmm", "property": "relaxed structure and formation energy", "method": {"name": "r²SCAN", "program": "dft", "known_error": "On magnetic metals in our tests, it missed measured formation enthalpies by 0.08 eV per atom and volumes by 2% on average. Its competing phases and elements may have used any of our builds. Put on one zero, their energies agreed within 0.13 meV per atom in nine of ten, but about one magnetic run in fifty ended in another state."}, "notes": ["A learned potential took the relaxation's first steps, and DFT finished it. No distortion of lower symmetry was looked for, except any that an order of spins or orbitals brings, so the crystal may be unstable against one.", "The hull is built from a list of measured and predicted phases of these elements, in the same method. Most of those were relaxed by a learned potential and then loosely by DFT, which in a few left the potential's cell as it was.", "In our tests the cohesive energies of 22 transition metals missed by 0.4 eV per atom on average, and a compound carries its elements' errors in proportion.", "The states at the Fermi level are averaged over about 0.1 eV.", "A label such as Ti1 counts that element's sites, in the structure's order.", "The formation energy is relative to ω-Ti (lower in r²SCAN than its usual form), ferromagnetic fcc Co (lower in r²SCAN than its usual form) and fcc Al.", "Our list of phases has no other structure of this formula, so none was compared.", "r²SCAN puts the magnetic metals Cr, Fe and Co too low in energy beside many of their compounds, so one that has been made can seem unstable, most of all where that element is among its competing phases. In our tests, the formation energies of CoSb, Co₂P, Zr₂Co, HfCo₂, FeGe, FeSi and Cr₃Si lay about 0.1 to 0.2 eV per atom above measured ones, but those of Pt's alloys with Cr or Fe (CrPt₃, FePt, FePt₃ and Fe₃Pt) lay about as far below.", "r²SCAN can give a metal moments that are too large, or that the real one lacks, and can choose the wrong order."], "caution": "Some of these results are doubtful; see the notes after them.", "values": {"formation_energy_eV_per_atom": -0.185, "energy_above_hull_meV_per_atom": 88, "cohesive_energy_eV_per_atom": 4.67, "band_gap_eV": 0.0, "states_at_fermi_level_per_eV_per_atom": 1.02, "unenhanced_sommerfeld_coefficient_mJ_per_K2_per_mol_of_atoms": 2.4, "density_g_per_cm3": 4.57, "volume_Å3_per_atom": 16.24, "magnetic_order": "antiferromagnetic", "kind_of_order_is_decided_in_this_method": false, "net_moment_μB_per_formula_unit": 0.0, "dimensions_of_bonding": 3, "is_polar": false, "nearest_neighbours_Å": {"Ti–Co": 2.74, "Ti–Ti": 2.74, "Ti–Al": 2.85}, "neighbours": {"Ti1": "8 Ti at 2.74 Å and 4 Co at 2.88 Å [cuboctahedron]", "Ti2, Ti3 and Ti5": "8 Ti at 2.84 to 2.88 Å and 4 Al at 2.85 to 2.88 Å [cuboctahedron]", "Ti4": "8 Ti (2 at 2.74, 2 at 2.84 and 4 at 2.88 Å), 2 Co at 2.74 Å and 2 Al at 2.85 Å [cuboctahedron]", "Co": "12 Ti (8 at 2.74 and 4 at 2.88 Å) [cuboctahedron]", "Al1 and Al2": "12 Ti at 2.85 to 2.88 Å [cuboctahedron]"}, "shortest_distances_of_other_pairs_Å": {"Co–Al": 3.82}, "lowest_mixture_of_other_formulas": [{"formula": "Ti3Al", "space_group": "P6_3/mmc", "share_of_atoms": 0.75, "formation_energy_eV_per_atom": -0.296, "structure_is_from": "the Materials Project"}, {"formula": "TiCo", "space_group": "Pm-3m", "share_of_atoms": 0.125, "formation_energy_eV_per_atom": -0.408, "structure_is_from": "the Materials Project"}, {"formula": "Ti", "share_of_atoms": 0.125}], "energy_above_that_mixture_meV_per_atom": 88}, "structure": {"cell": {"a": 4.066, "c": 15.71}, "sites": [["Ti", "1a", 0, 0, 0], ["Ti", "1b", 0, 0, 0.5], ["Ti", "2g", 0, 0, 0.243], ["Ti", "4i", 0, 0.5, 0.1166], ["Ti", "4i", 0, 0.5, 0.3725], ["Co", "1c", 0.5, 0.5, 0], ["Al", "1d", 0.5, 0.5, 0.5], ["Al", "2h", 0.5, 0.5, 0.2433]], "relaxed_in": "r²SCAN", "before_relaxation": {"source": "a calculated one from the Alexandria database", "space_group": "P4/mmm", "cell": {"a": 4.042, "c": 15.87}, "sites": [["Ti", "1a", 0, 0, 0], ["Ti", "1b", 0, 0, 0.5], ["Ti", "2g", 0, 0, 0.2432], ["Ti", "4i", 0, 0.5, 0.1166], ["Ti", "4i", 0, 0.5, 0.3731], ["Co", "1c", 0.5, 0.5, 0], ["Al", "1d", 0.5, 0.5, 0.5], ["Al", "2h", 0.5, 0.5, 0.2442]]}}, "notes_on_the_results": {"notes": ["The magnetic order is undecided, since the lowest states are too close to rank with confidence."]}, "run_times": {"relaxation_and_ground_state": ["The learned potential PET-OMat, first guess at the structure, which DFT may not use (16 atoms): 10 s on 4 vCPUs (AMD EPYC).", "r²SCAN single point, 2 runs (16 atoms): 16 s (32 k-points, spin-polarised) and 18 s (196 k-points, light settings) on 4 vCPUs (Intel Xeon).", "r²SCAN single point, 15 runs (spin-polarised): from 7 s (16 atoms, 200 k-points, light settings) to 3.3 min (64 atoms, 256 k-points) on 16 vCPUs, summing to 15 min.", "r²SCAN relaxation, 2 runs (spin-polarised): 19 s (16 atoms, 243 k-points, 5 steps) and 1.7 min (64 atoms, 50 k-points, 4 steps) on 16 vCPUs (AMD EPYC).", "r²SCAN single point (32 atoms, 100 k-points, spin-polarised, light settings): 1.7 min on 16 vCPUs (Intel Xeon).", "r²SCAN relaxation, with its SCF unconverged (32 atoms, 100 k-points, spin-polarised): 9.5 min on 16 vCPUs (Intel Xeon).", "r²SCAN relaxation (32 atoms, 100 k-points, spin-polarised, 5 steps): 42 min on 32 vCPUs (Intel Xeon).", "r²SCAN single point with band energies (64 atoms, 256 k-points, bands at 40 k-points, spin-polarised): 8.9 min on 16 vCPUs (Intel Xeon).", "Together these used 32 vCPU-hours."]}}